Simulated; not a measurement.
{"step": "Al(N(CH3)2)2* + RhCl(CO)2* → Al(N(CH3)2)2Cl* + Rh(CO)2*", "face": "RhAl(110)", "about": "Part of a network of reactions for the thermal atomic layer deposition of RhAl on itself. The slab was cut from the crystal at rev-vdW-DF2's lattice (a = 2.990 Å), and is 6.4 Å thick, with its lowest 50% of atoms held and Al and Rh outermost. In rev-vdW-DF2 it had the lowest surface energy of 8 endings of 5 low-index faces that aren't polar, each in its smallest cell, at chemical potentials midway between those of the film's equilibria with its two neighbouring solids. In rev-vdW-DF2's tests of this slab with Cl, CO and an adatom, a finer k-mesh than the energies' moved an energy of adsorption by up to 0.04 eV (2.3%), a wider cell (where the site was the same) by 0.009 eV (0.5%), and more held layers by 0.06 eV (3.7%), where the percentages are of those energies' mean size.", "method": "Plane-wave PAW DFT in our DFT code. rev-vdW-DF2 made the structures and vibrations, from starts that learned potentials proposed, and r²SCAN+rVV10, optB88-vdW and RPBE are single points on those structures. optB88-vdW is close kin to rev-vdW-DF2, so their agreement shows little, and RPBE has no dispersion, so it binds large fragments too weakly. A star marks what is adsorbed. Each fragment is alone in its cell on a clean face, where a film that grows is crowded and rough. Energies are electronic, with no zero-point energy unless they say so. The slab is Al56Rh56, with its lowest 56 atoms held, in a cell of 1.77 nm² by 25 Å, with a dipole correction. Its k-mesh is 2×2 shifted for structures and 2×2 shifted for energies, which are extrapolated from a Gaussian smearing of 0.2 eV. Each energy had a search for lower electronic states. rev-vdW-DF2's also tested for a magnet, and the other methods have spin only where it found one. Wavenumbers are with the slab held still, so by the reduced mass the stretch of a bond to one of its atoms is too low, by up to about half where that atom is much the lighter. Reactants and products are each at their lowest found, and apart, from runs that aren't among those timed here. For a metal complex that any cycle doses, a whole silane, H2, O2, O3 and N2O, that is only among the forms in which it lands from the gas. Atoms count as bonded within 1.22 times the sum of their covalent radii plus 0.1 Å, and hollows of different stacking aren't told apart.", "search": "The learned potential PET-MAD began 18 scans and 40 guesses with the bonds half made, and refined the lowest, which it also tried at 24 other places. Another learned potential climbed from 32 copies of the lowest tops. DFT tried 4 of the lowest paths, and a lower one may exist. Moves between sites and conformers are taken to be faster than the step. One calculator jumped between all these structures, which is the likely cause of any warning on its trajectory's energy.", "known_errors": ["Against 15 barriers of small molecules on Ru, Rh, Ir and NiAl, derived from measurements (three are those of functionals that match molecular beams, one of them RPBE), the mean absolute error was 0.41 eV (46% of the mean size) in rev-vdW-DF2, 0.50 (55%) in r²SCAN+rVV10, 0.35 (39%) in optB88-vdW and 0.16 (18%) in RPBE. On average rev-vdW-DF2 put the 7 from the gas 0.56 eV (77%) too low, the 5 splittings on the surface 0.29 eV (31%) too low and the 3 recombinations 0.28 eV (22%) too high. In rev-vdW-DF2, 29 differences between them of over 0.2 eV (0.87 on average) were 58% off, and 86% had the right sign. So rev-vdW-DF2 missed our pass mark (0.2 eV and 25%, with differences under 50% off and 85% right in sign). RPBE met it. Trends between faces are barely tested. No measured case had a halogen, a precursor or a large ligand, or was on Mo or a silicide.", "In all 26 whole reactions that were checked against tabulated enthalpies (of metal halides, carbonyls and RuO₄), all four methods put the way from the gaseous precursor to the film too far uphill, by a mean 1.6 to 1.9 eV a molecule (47% to 57% of the mean size). Their spread doesn't show this error, and how it's shared among the steps is unknown.", "A random 162 steps were searched again on PET-MAD alone, about three times as hard and from another seed. In rev-vdW-DF2 its top was over 0.1 eV lower (about 14% of a typical barrier) in 24, and that much higher in 11. Only 10 of the lower ones were converged saddles that lead to the products, and those were at most 0.5 eV lower.", "As a test of the program alone, VASP made r²SCAN+rVV10 single points on the same structures for 1099 steps of smaller fragments without spin. Its barriers differed from our DFT code's by a mean 0.004 eV (0.6% of their mean size), and by at most 0.03."], "outcome": "The top is a saddle that was converged on DFT's forces, with a negative curvature along its mode. DFT relaxations from its two sides gave the structures before and after it. Those could stop at 0.05 eV/Å, so either may be a shelf and no true minimum.", "top_above_the_reactants_eV": {"rev-vdW-DF2": 0.07, "r²SCAN+rVV10": 0.07, "optB88-vdW": 0.0, "RPBE": -0.07, "range": "0.14 eV, of values near zero (0.07 eV without RPBE)"}, "reaction_energy_eV": {"rev-vdW-DF2": -0.91, "r²SCAN+rVV10": -0.91, "optB88-vdW": -1.05, "RPBE": -0.97, "range": "0.14 eV, 15% of their mean size (0.14 eV without RPBE)", "signs": "agree"}, "rates": {"about": "By transition-state theory, at kT/h over the highest in free energy of the top and the two sides, with no tunnelling, diffusion or count of equivalent paths. Where two fragments meet, a constant is per site, and is to be multiplied by both coverages. The adsorbate's atoms vibrate harmonically on a rigid slab, with imaginary modes and those under 50 cm⁻¹ raised to that, which understates the entropy of what is loosely bound.", "°C": [200, 300, 400], "forward": {"rev-vdW-DF2_zero_point_change_to_the_top_eV": -0.02, "rev-vdW-DF2_prefactor_over_the_top_at_300_°C_per_s": "1.9e+13", "log10_rate_constant_per_s": {"rev-vdW-DF2": [12.7, 12.8, 12.9], "r²SCAN+rVV10": [12.7, 12.8, 12.9], "optB88-vdW": [13.0, 13.1, 13.1], "RPBE": [13.0, 13.1, 13.1], "range": [0.3, 0.3, 0.2], "range_without_RPBE": [0.3, 0.3, 0.2]}}, "backward": {"rev-vdW-DF2_zero_point_change_to_the_top_eV": -0.04, "rev-vdW-DF2_prefactor_over_the_top_at_300_°C_per_s": "2.8e+13", "log10_rate_constant_per_s": {"rev-vdW-DF2": [3.4, 5.2, 6.4], "r²SCAN+rVV10": [3.4, 5.2, 6.5], "optB88-vdW": [2.2, 4.2, 5.7], "RPBE": [3.0, 4.9, 6.2], "range": [1.2, 1.0, 0.8], "range_without_RPBE": [1.2, 1.0, 0.8]}}}, "in_rev-vdW-DF2": {"apart": {"Al(N(CH3)2)2*": "Al to 2 Al and 2 Rh; N to 1 Al (×2)", "RhCl(CO)2*": "Rh to 1 Al and 2 Rh; C to 1 Rh (×2); Cl to 1 Al and 1 Rh", "Al(N(CH3)2)2Cl*": "Al to 2 Al and 1 Rh; N to 1 Al (×2)", "Rh(CO)2*": "Rh to 2 Al and 2 Rh; C to 1 Rh (×2)"}, "along_the_path": {"before": {"eV_against_the_top_on_the_structures_mesh": -0.02, "parting_Rh20–Cl25_Å": 2.37, "forming_Al1–Cl25_Å": 4.65, "bonded": "Al to 2 Al and 2 Rh; N to 1 Al; Rh to 2 Al and 2 Rh; C to 1 Rh (×2)"}, "top": {"eV_against_the_top_on_the_structures_mesh": 0.0, "parting_Rh20–Cl25_Å": 2.39, "forming_Al1–Cl25_Å": 4.0, "bonded": "Al to 2 Al and 2 Rh; N to 1 Al; Rh to 2 Al and 2 Rh; C to 1 Rh (×2)"}, "after": {"eV_against_the_top_on_the_structures_mesh": -0.74, "parting_Rh20–Cl25_Å": 4.33, "forming_Al1–Cl25_Å": 2.26, "bonded": "Al to 1 Al and 1 Rh; N to 1 Al; Rh to 2 Al and 2 Rh; C to 1 Rh (×2); Cl to 1 Al"}}, "at_the_top": {"bonds_to_the_slab_Å": {"Al1–Rh(s)": [2.45, 2.85], "Al1–Al(s)": [2.76, 3.04], "N15–Al(s)": [2.05], "Rh20–Al(s)": [2.36, 2.48], "Rh20–Rh(s)": [2.8, 2.81], "C21–Rh(s)": [2.07], "C23–Rh(s)": [2.07]}, "own_bonds_Å": {"Al1–N6": 1.8, "C2–N6": 1.45, "N6–C7": 1.45, "Al1–N15": 1.94, "C11–N15": 1.48, "N15–C16": 1.48, "Rh20–C21": 2.03, "C21–O22": 1.17, "Rh20–C23": 2.02, "C23–O24": 1.17, "Rh20–Cl25": 2.39}, "bader_charge_e": -0.99, "bader_charges_e": {"Al1": 2.04, "C2": 0.34, "N6": -1.38, "C7": 0.35, "C11": 0.28, "N15": -1.5, "C16": 0.29, "Rh20": -0.43, "C21": 0.84, "O22": -1.09, "C23": 0.83, "O24": -1.09, "Cl25": -0.54}, "work_function_eV": {"clean": 5.02, "with_it": 5.13}, "d_band_centre_of_the_bonded_atoms_when_clean_eV": -1.62, "largest_move_of_a_slab_atom_Å": 0.4, "wavenumbers_cm-1": "20i 31 49 56 67 70 77 85 91 111 115 123 172 174 184 187 197 199 211 213 222 243 256 260 283 310 319 353 356 382 392 409 431 447 451 507 628 879 962 1012 1040 1064 1073 1088 1108 1132 1142 1201 1238 1381 1385 1405 1406 1410 1416 1422 1432 1435 1438 1448 1458 1829 1855 2866 2882 2896 2898 2915 2923 2936 2962 2967 2983 2987 3027", "structure_Å": "Al1 0.00 0.00 2.05; C2 -1.85 1.65 3.51; H3 -1.49 2.65 3.83; H4 -2.27 1.77 2.49; H5 -2.68 1.34 4.17; N6 -0.78 0.68 3.53; C7 -0.25 0.51 4.87; H8 0.53 -0.26 4.91; H9 -1.05 0.22 5.57; H10 0.19 1.46 5.24; C11 2.64 -0.77 3.05; H12 2.52 -0.66 4.13; H13 2.89 0.22 2.64; H14 3.49 -1.45 2.86; N15 1.40 -1.29 2.42; C16 0.99 -2.53 3.12; H17 0.04 -2.90 2.72; H18 0.87 -2.34 4.20; H19 1.75 -3.32 2.99; Rh20 2.65 4.51 1.73; C21 1.70 6.28 2.02; O22 1.48 6.98 2.93; C23 3.98 3.01 2.02; O24 4.54 2.54 2.94; Cl25 1.27 3.54 3.43; Al(s) -0.97 1.98 -0.04; Al(s) 1.57 -1.54 0.39; Rh(s) 1.46 1.06 -0.15; Rh(s) -0.92 -0.59 -0.15; Al(s) 1.42 3.63 -0.08; Al(s) 4.04 5.50 -0.06; Rh(s) 1.51 6.36 -0.05; Rh(s) 4.01 2.82 -0.04"}}, "notes": ["Whatever has over nine atoms other than H is in a wider cell than the rest. Each energy is taken against its own cell's clean slab.", "In RPBE the top lies below the reactants or the products, so the barrier is only the rise to the higher of those."], "run_times": ["a search for a fragment's poses with the learned potential PET-MAD (131 atoms): 821 s on 16 vCPUs (Intel Xeon).", "a search for a step's saddles with the learned potential PET-MAD (137 atoms): 3,185 s on 16 vCPUs (AMD EPYC).", "rev-vdW-DF2 search for a saddle and its ends in our DFT code, with the learned potential PET-MAD choosing the steps, 2 runs (137 atoms): 3,266 to 26,477 s each on 16 vCPUs (Intel Xeon).", "rev-vdW-DF2 relaxation of a slab in our DFT code (112 atoms): 67 s on 16 vCPUs (AMD EPYC).", "rev-vdW-DF2 single point on a slab in our DFT code, with a search for lower electronic states, 3 runs (112 to 137 atoms): 44 to 679 s each on 16 vCPUs (AMD EPYC, Intel Xeon).", "r²SCAN+rVV10 single point on a slab in our DFT code, with a search for lower electronic states, 2 runs (112 to 137 atoms): 207 to 736 s each on 16 vCPUs (AMD EPYC, Intel Xeon).", "optB88-vdW single point on a slab in our DFT code, with a search for lower electronic states, 2 runs (112 to 137 atoms): 58 to 64 s each on 16 vCPUs (AMD EPYC).", "RPBE single point on a slab in our DFT code, with a search for lower electronic states, 2 runs (112 to 137 atoms): 45 to 49 s each on 16 vCPUs (AMD EPYC).", "searches for saddles and their ends with a learned potential, and not DFT (137 atoms): 41 s on one shared H100.", "rev-vdW-DF2 force constants of an adsorbate by finite differences in our DFT code, 5 runs (137 atoms): 831 to 2,882 s each on 16 vCPUs (AMD EPYC, Intel Xeon)."]}